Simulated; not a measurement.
{"material": "amorphous Co₆₃Fe₂₆B₁₁", "nominal_atomic_percent": {"B": 11.0, "Co": 63.0, "Fe": 26.0}, "how_its_cells_were_made": "The learned potential PET-OMat-S 1.0 cooled 4 melts of about 100 atoms (starting temperature 2600 to 2800 K) at 71 to 76 K/ps, with its pressure corrected to DFT's, to 45% of their starting temperature, and then to 300 K in a few ps. VASP, in r²SCAN at one k-point, with collinear spin from a ferromagnetic start, then relaxed each glass's atoms and volume at 0 K. So fast a quench leaves more disorder than a real glass has, and the composition may really crystallise or unmix.", "cell": "Number 4 of 4. One cell's values scatter about the glass's.", "atoms_in_the_cell": {"B": 11, "Co": 63, "Fe": 26}, "structure": {"method": "A learned potential's quench, relaxed in r²SCAN by VASP.", "cubic_cell_side_angstrom": 10.208, "positions_angstrom": {"B": [[7.04, 5.83, 7.15], [1.2, 9.56, 1.14], [2.92, 3.06, 1.13], [6.28, 4.46, 9.86], [1.9, 8.92, 8.37], [8.48, 5.6, 2.07], [8.27, 0.98, 0.81], [4.92, 7.75, 7.09], [2.06, 3.79, 8.03], [5.01, 3.8, 5.55], [9.64, 0.84, 8.04]], "Co": [[9.42, 4.41, 0.45], [6.97, 4.14, 6.06], [7.99, 2.41, 7.57], [9.51, 2.07, 9.72], [7.89, 4.66, 8.57], [0.1, 6.6, 1.45], [1.71, 4.71, 1.34], [2.19, 8.35, 2.46], [7.44, 6.41, 5.2], [3.66, 3.34, 6.9], [7.68, 8.78, 4.54], [9.51, 8.1, 5.74], [5.83, 1.23, 8.33], [3.21, 8.95, 6.73], [6.56, 6.4, 2.71], [8.03, 7.88, 1.83], [0.67, 2.68, 1.64], [3.79, 2.17, 4.71], [9.89, 1.86, 6.25], [9.2, 6.65, 3.73], [0.74, 9.87, 6.91], [7.46, 6.05, 0.37], [10.17, 2.29, 3.94], [5.45, 5.42, 4.36], [2.88, 6.58, 0.86], [1.53, 1.84, 7.73], [9.44, 6.52, 9.32], [5.07, 5.69, 0.76], [9.83, 0.07, 4.57], [5.34, 7.91, 0.66], [6.05, 8.82, 2.86], [2.45, 1.07, 0.79], [1.87, 0.48, 3.11], [4.97, 3.15, 0.58], [7.17, 2.51, 10.01], [7.89, 0.3, 8.98], [3.59, 2.38, 9.07], [0.83, 0.14, 9.43], [7.07, 7.92, 7.04], [0.75, 5.93, 5.37], [9.04, 6.24, 7.08], [4.21, 9.84, 2.14], [10.18, 3.95, 7.97], [1.43, 8.58, 4.86], [5.28, 9.02, 8.74], [2.43, 5.46, 7.05], [5.72, 3.6, 8.14], [3.26, 4.72, 4.75], [3.81, 1.02, 6.74], [4.06, 1.9, 2.44], [1.84, 0.99, 5.37], [3.2, 0.15, 8.71], [10.08, 0.67, 1.84], [6.82, 4.18, 1.66], [5.91, 2.03, 6.13], [6.37, 1.56, 1.99], [5.45, 7.89, 5.01], [9.36, 8.71, 8.15], [8.53, 2.63, 2.15], [4.81, 0.74, 0.17], [8.06, 0.05, 2.76], [5.86, 0.53, 4.25], [10.11, 8.65, 2.9]], "Fe": [[8.15, 0.09, 6.48], [1.07, 7.89, 9.93], [4.94, 5.64, 6.67], [5.79, 3.15, 3.69], [3.42, 7.22, 8.55], [3.2, 7.04, 5.41], [1.87, 6.16, 3.26], [9.29, 9.18, 0.45], [1.44, 3.48, 5.76], [3.76, 4.77, 9.17], [5.63, 9.76, 6.45], [7.46, 8.04, 9.37], [4.21, 7.17, 2.9], [6.73, 9.79, 0.71], [7.87, 4.42, 3.76], [5.82, 6.33, 8.75], [1.46, 3.11, 9.8], [9.27, 4.16, 5.75], [10.18, 4.55, 3.18], [1.11, 7.35, 7.28], [1.37, 5.55, 9.3], [3.12, 8.93, 0.3], [3.69, 9.59, 4.43], [3.98, 4.54, 2.39], [2.16, 3.14, 3.32], [7.88, 1.97, 4.69]]}}, "density": {"method": "The volume that VASP's r²SCAN gave after the learned potential's quench.", "known_error": "Against 31 measured amorphous metals it was 3% high on average, and its root-mean-square error in a change was 9%.", "g_per_cm3": 8.25}}